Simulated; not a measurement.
{"formula": "KNaCl2", "space_group": "R-3m", "property": "relaxed structure and formation energy", "method": {"name": "r²SCAN+rVV10", "program": "dft"}, "notes": ["A learned potential took the relaxation's first steps, and DFT finished it. No distortion of lower symmetry was looked for, except any that an order of spins or orbitals brings, so the crystal may be unstable against one.", "The hull is built from a list of measured and predicted phases of these elements, in the same method. Most of those were relaxed by a learned potential and then loosely by DFT, which in a few left the potential's cell as it was.", "The formation energy is relative to bcc K, bcc Na and Cl₂ molecules.", "Our list of phases has no other structure of this formula, so none was compared.", "The relaxed crystal is itself among the listed phases, one from the Materials Project.", "The gap of a halide in r²SCAN+rVV10 is typically 25 to 35% too narrow, by our tests."], "values": {"formation_energy_eV_per_atom": -2.2, "energy_above_hull_meV_per_atom": 18, "cohesive_energy_eV_per_atom": 3.37, "band_gap_eV": 5.79, "gap_is_direct": true, "least_direct_gap_eV": 5.79, "density_g_per_cm3": 2.15, "volume_Å3_per_atom": 25.69, "magnetic_order": "none", "dimensions_of_bonding": 3, "is_polar": false, "nearest_neighbours_Å": {"Na–Cl": 2.84, "K–Cl": 3.07}, "neighbours": {"K": "6 Cl at 3.07 Å [KCl₆ octahedron, angles 85 to 95°]", "Na": "6 Cl at 2.84 Å [NaCl₆ octahedron, angles 86 to 94°]", "Cl": "3 Na at 2.84 Å and 3 K at 3.07 Å"}, "lowest_mixture_of_other_formulas": [{"formula": "KCl", "space_group": "Fm-3m", "share_of_atoms": 0.5, "formation_energy_eV_per_atom": -2.288, "structure_is_from": "the Materials Project"}, {"formula": "NaCl", "space_group": "Fm-3m", "share_of_atoms": 0.5, "formation_energy_eV_per_atom": -2.147, "structure_is_from": "the Materials Project"}], "energy_above_that_mixture_meV_per_atom": 18}, "measured": ["Measured on Na0.5K0.5Cl (alloy, Fm-3m): density 2.0368 g/cm³ (directly measured bulk density, includes Schottky defects).", "Measured on Na0.5K0.5Cl (alloy, Fm-3m): density 2.0538 g/cm³ (X-ray density from lattice constant)."], "structure": {"cell": {"a": 4.148, "c": 20.697}, "sites": [["K", "3a", 0, 0, 0], ["Na", "3b", 0, 0, 0.5], ["Cl", "6c", 0, 0, 0.2406]], "relaxed_in": "r²SCAN+rVV10", "before_relaxation": {"source": "a calculated one from the Materials Project", "space_group": "R-3m", "cell": {"a": 4.173, "c": 20.848}, "sites": [["K", "3a", 0, 0, 0], ["Na", "3b", 0, 0, 0.5], ["Cl", "6c", 0, 0, 0.2405]]}}, "notes_on_the_results": {"notes": ["Through its 6 Cl, Na shares edges with 6 Na. That count leaves out K.", "No moments survive from a start with parallel spins.", "The band gap is direct, at Γ."], "on_the_method": {"known_error": "On compounds with a large volume per atom in our tests, it missed measured formation enthalpies by 0.06 eV per atom and volumes by 1.7% on average. Its competing phases and elements may have used any of our builds. Put on one zero, their energies agreed within 0.13 meV per atom in nine of ten, but about one magnetic run in fifty ended in another state."}}, "run_times": {"relaxation_and_ground_state": ["The learned potential PET-MAD, first guess at the structure, which DFT may not use (4 atoms): 16 s on 4 vCPUs (Intel Xeon).", "r²SCAN+rVV10 single point, 2 runs (4 atoms): 7 s (108 k-points, spin-polarised) and 9 s (392 k-points) on 4 vCPUs (Intel Xeon).", "r²SCAN+rVV10 relaxation (4 atoms, 108 k-points, 5 steps): 12 s on 4 vCPUs (Intel Xeon).", "r²SCAN+rVV10 single point with band energies, 2 runs (4 atoms, 108 k-points): 7 s (bands at 3 k-points) and 8 s (bands at 68 k-points) on 4 vCPUs (Intel Xeon).", "Together these used 3.9 vCPU-minutes."]}}